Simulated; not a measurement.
{"material": "amorphous Zr₈₃Si₁₇ oxide", "family": "amorphous high-κ oxides", "design": {"base": "Zr", "second": "Si", "second_percent": 17, "third": null, "third_percent": 0, "fourth": null, "fourth_percent": 0, "nitrogen": 0}, "nominal_atomic_percent": {"O": 66.67, "Si": 5.67, "Zr": 27.67}, "method": "One cell of this glass, which learned potentials quenched from the melt and DFT then relaxed. One cell's values scatter about the glass's. Springs kept the hot anions from pairing. So fast a quench leaves more disorder than a real glass has, and the composition may really crystallise or unmix. VASP then calculated the cells in r²SCAN+rVV10 at one k-point, without spin. A cell counts as relaxed if no force is over 0.15 eV/Å. A learned potential proposes how the ions follow a strain or a field, and directions in which it slides are pinned. That can leave one cell's modulus a fifth too high. The moduli are Voigt's averages, an upper bound. Neighbours are counted within 1.32 times the cation's usual distance to its three nearest anions, and their means are over the cations. The mean bond length averages each kind of bond's median. The formation energy is from the elements' crystals and molecules, whose runs had their own cutoff and k-meshes, with no correction. The electrons' responses are plain r²SCAN's. The spectrum is of independent electrons on a finer mesh, with the empty bands raised by HSE06's shift. Tauc's line is fitted where α is 30,000 to 200,000 per cm, and no gap is given where it ends well below the cells' lowest transitions. The index is at 633 nm, from ε∞ in a finite field, with that spectrum's dispersion.", "check_against_measurements": {"summary": "Against measurements on dense films and bulk glasses of oxides and oxynitrides, this method's mean error, and its root-mean-square error in a change, were: density 1% low and 5% (45 cases); Young's modulus 18% low and 21% (29 cases); index 1% high and 3% (34 cases); dielectric constant κ 3% low and 37% (76 cases); Tauc gap 13% low and 23% (31 cases, and 1 with no value). Over amorphous materials of all sorts, they were 1% high and 2% for 50 bond lengths, and 1% high and 13% for 53 coordination numbers. No formation energy or thermal conductivity was compared.", "properties": {"density": {"bar": "met", "least_change_taken_as_resolved": "12%"}, "Young's modulus": {"bar": "missed, with an error in a change of 21% (23% among films), against a bar of 11% and 64% for predicting no change", "least_change_taken_as_resolved": "26%"}, "refractive index": {"bar": "missed, with an error in a change of 4.1% among films, against a bar of 3.5% and 19% for predicting no change", "least_change_taken_as_resolved": "7%"}, "dielectric constant κ": {"bar": "missed, with an error in a change of 37% (45% among films), against a bar of 15% and 90% for predicting no change", "least_change_taken_as_resolved": "57%"}, "Tauc gap": {"bar": "missed, with an error in a change of 23%, against a bar of 9% and 39% for predicting no change", "least_change_taken_as_resolved": "26%"}, "mean bond length": {"bar": "missed, with an error in a change of 2.7% among films, against a bar of 2% and 22% for predicting no change", "least_change_taken_as_resolved": "4%"}, "mean coordination number": {"bar": "missed, with an error in a change of 13% (15% among films), against a bar of 10% and 69% for predicting no change", "least_change_taken_as_resolved": "17%"}}}, "known_limit": "In the comparison with measurements, five of nine films with much La or Zr had a calculated κ of 1.6 to 1.8 times the measured one, though two of LaLuO₃ had a third too little. So a rise in κ that comes from adding either may not be real.", "atoms_in_the_cell": {"O": 68, "Si": 6, "Zr": 28}, "density_g_per_cm3": 4.917, "youngs_modulus_gpa": 128.804, "mean_coordination": 6.118, "mean_bond_length_angstrom": 2.072, "formation_energy_ev_per_atom": -3.536, "static_dielectric_constant": 18.513, "refractive_index": 2.068, "tauc_gap_ev": 5.252, "bulk_modulus_gpa": 112.991, "shear_modulus_gpa": 49.162, "electronic_dielectric_constant": 4.144, "hse06_gap_between_levels_at_gamma_ev": 4.819, "failures": [], "structure_from_the_learned_potential": {"cubic_cell_side_angstrom": 10.911, "positions_angstrom": {"O": [[8.265, 4.755, 7.753], [9.475, 2.404, 0.215], [2.938, 4.816, 6.258], [10.884, 4.912, 5.22], [6.639, 9.024, 4.509], [4.086, 0.504, 1.271], [2.6, 1.085, 9.667], [6.11, 2.087, 1.112], [0.773, 8.173, 3.664], [10.848, 4.729, 7.784], [5.079, 4.639, 10.283], [8.281, 6.867, 5.083], [10.264, 7.191, 7.493], [1.209, 2.299, 0.355], [4.392, 4.114, 1.91], [8.989, 9.168, 3.976], [4.252, 2.992, 4.353], [2.492, 3.931, 9.661], [5.215, 5.12, 7.486], [7.282, 4.435, 2.587], [4.562, 7.09, 8.863], [0.599, 2.431, 8.553], [5.057, 9.241, 10.159], [6.975, 6.167, 0.276], [9.471, 6.735, 9.937], [7.427, 0.756, 10.05], [1.243, 0.006, 7.082], [3.48, 8.56, 3.787], [7.436, 9.749, 8.18], [9.817, 10.13, 10.04], [8.678, 3.909, 4.846], [1.671, 3.043, 4.783], [4.9, 7.906, 6.331], [1.701, 10.614, 2.926], [10.691, 4.467, 10.284], [2.109, 7.825, 5.878], [2.982, 9.368, 8.31], [2.598, 6.124, 3.86], [4.214, 7.1, 0.624], [3.245, 0.084, 5.485], [0.041, 10.828, 1.056], [7.502, 7.545, 2.51], [6.916, 2.177, 3.785], [1.78, 4.464, 1.713], [10.842, 0.147, 4.7], [6.205, 4.5, 5.039], [5.11, 0.838, 8.954], [2.685, 1.954, 2.732], [1.904, 9.547, 0.215], [10.386, 8.445, 1.14], [10.5, 2.918, 3.184], [9.817, 5.419, 1.76], [2.048, 6.957, 8.247], [8.839, 0.3, 2.486], [5.426, 0.19, 3.82], [7.803, 8.509, 10.692], [10.016, 9.602, 7.366], [5.256, 10.397, 6.917], [8.937, 1.659, 8.093], [0.495, 8.445, 9.49], [7.235, 7.27, 8.255], [6.113, 2.286, 6.919], [10.555, 2.508, 5.959], [3.067, 2.367, 7.104], [8.157, 0.429, 5.881], [6.438, 10.035, 1.411], [1.876, 6.467, 10.71], [7.596, 3.899, 9.993]], "Si": [[2.194, 7.653, 4.21], [0.2, 9.424, 10.891], [7.848, 8.013, 4.052], [1.75, 2.48, 9.717], [10.257, 3.497, 4.655], [7.235, 3.776, 4.059]], "Zr": [[3.632, 6.529, 7.066], [6.428, 4.097, 0.823], [2.11, 0.613, 1.117], [3.323, 5.078, 0.328], [10.694, 9.788, 3.0], [5.608, 0.308, 10.864], [1.38, 3.574, 6.792], [3.033, 8.06, 10.065], [6.987, 0.834, 7.902], [8.938, 8.5, 8.851], [8.913, 0.553, 0.479], [7.528, 0.102, 4.013], [1.065, 8.852, 7.417], [10.096, 0.573, 6.689], [9.412, 3.435, 9.044], [6.107, 8.148, 0.798], [4.874, 1.837, 2.771], [2.789, 4.189, 3.459], [4.667, 9.565, 4.993], [5.69, 8.703, 8.104], [6.58, 5.45, 8.948], [0.384, 6.148, 9.275], [3.426, 0.444, 7.725], [4.851, 3.556, 6.236], [1.806, 0.992, 4.472], [9.361, 5.762, 6.373], [10.767, 3.746, 1.32], [8.894, 6.924, 0.975]]}}, "structure_relaxed_by_dft": {"cubic_cell_side_angstrom": 10.878, "positions_angstrom": {"O": [[8.18, 4.697, 7.772], [9.349, 2.322, 0.26], [2.9, 4.778, 6.153], [10.749, 4.928, 5.201], [6.664, 9.022, 4.525], [4.111, 0.367, 1.284], [2.658, 1.12, 9.662], [5.993, 2.164, 1.031], [0.782, 8.202, 3.67], [10.778, 4.706, 7.778], [5.009, 4.668, 10.295], [8.227, 6.831, 5.079], [10.267, 7.148, 7.488], [1.142, 2.27, 0.307], [4.409, 4.175, 2.009], [9.035, 9.171, 4.058], [4.02, 2.624, 4.429], [2.451, 3.952, 9.643], [5.167, 5.01, 7.463], [7.319, 4.476, 2.598], [4.62, 7.022, 8.847], [0.616, 2.397, 8.473], [5.103, 9.257, 10.125], [6.917, 6.241, 0.307], [9.438, 6.676, 9.909], [7.39, 0.826, 9.936], [1.26, 10.803, 7.293], [3.502, 8.513, 3.747], [7.435, 9.717, 8.149], [9.795, 10.118, 9.994], [8.513, 3.913, 4.93], [1.502, 3.082, 4.662], [4.916, 7.828, 6.309], [1.778, 10.626, 2.903], [10.637, 4.398, 10.27], [2.143, 7.765, 5.858], [3.087, 9.265, 8.284], [2.564, 6.116, 3.793], [4.251, 7.147, 0.648], [3.186, 10.82, 5.542], [0.044, 10.795, 1.068], [7.538, 7.622, 2.507], [6.854, 2.173, 3.72], [1.746, 4.405, 1.745], [0.147, 0.253, 4.775], [5.904, 4.424, 4.844], [5.098, 0.926, 8.824], [2.705, 2.007, 2.556], [1.907, 9.524, 0.166], [10.368, 8.423, 1.148], [10.246, 2.912, 3.181], [9.83, 5.4, 1.746], [2.071, 6.888, 8.242], [8.92, 0.327, 2.578], [5.404, 0.141, 3.789], [7.83, 8.515, 10.643], [9.985, 9.533, 7.268], [5.282, 10.343, 6.876], [8.944, 1.646, 8.077], [0.471, 8.395, 9.461], [7.248, 7.228, 8.184], [6.162, 2.272, 6.76], [10.426, 2.555, 5.981], [2.964, 2.299, 6.99], [8.208, 0.449, 5.874], [6.705, 10.249, 1.262], [1.887, 6.475, 10.718], [7.523, 3.941, 10.03]], "Si": [[2.195, 7.64, 4.182], [0.2, 9.401, 10.863], [7.882, 8.027, 4.074], [1.735, 2.482, 9.664], [10.111, 3.502, 4.658], [7.133, 3.774, 4.038]], "Zr": [[3.642, 6.459, 7.043], [6.382, 4.175, 0.874], [2.113, 0.611, 1.054], [3.277, 5.082, 0.389], [10.717, 9.874, 3.068], [5.561, 0.432, 10.726], [1.298, 3.59, 6.719], [3.083, 8.04, 10.057], [7.017, 0.829, 7.798], [8.943, 8.471, 8.79], [8.752, 0.417, 0.519], [7.545, 0.123, 4.038], [1.061, 8.746, 7.405], [10.202, 0.593, 6.743], [9.305, 3.388, 9.086], [6.164, 8.221, 0.807], [4.859, 1.758, 2.715], [2.803, 4.184, 3.456], [4.676, 9.493, 4.989], [5.696, 8.666, 8.071], [6.504, 5.455, 8.93], [0.396, 6.085, 9.278], [3.399, 0.383, 7.69], [4.756, 3.435, 6.211], [2.033, 1.091, 4.391], [9.27, 5.735, 6.41], [10.667, 3.651, 1.332], [8.917, 6.911, 0.988]]}}, "run_times": ["melt and quench on the learned potential PET-MAD-S 1.6 (with VASP's single points, to correct its pressure), 6 runs (99 to 102 atoms): 5,682 to 7,324 s each on 4 vCPUs (AMD EPYC).", "r²SCAN+rVV10 relaxation in VASP, 6 runs (99 to 102 atoms): 228 to 685 s each on 16 vCPUs (AMD EPYC, Intel Xeon).", "r²SCAN response to a field in VASP, 4 runs (99 to 102 atoms): 1,128 to 1,693 s each on 16 vCPUs (AMD EPYC, Intel Xeon).", "r²SCAN+rVV10 force constants in VASP, 4 runs (99 to 102 atoms): 540 to 758 s each on 16 vCPUs (AMD EPYC, Intel Xeon).", "r²SCAN+rVV10 elastic constants in VASP, 6 runs (99 to 102 atoms): 747 to 1,381 s each on 16 vCPUs (AMD EPYC, Intel Xeon).", "HSE06 levels in VASP, 4 runs (99 to 102 atoms): 187 to 263 s each on 16 vCPUs (AMD EPYC, Intel Xeon).", "r²SCAN optical spectrum in VASP, 4 runs (99 to 102 atoms): 597 to 912 s each on 16 vCPUs (AMD EPYC)."]}